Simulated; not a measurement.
{"formula": "CuGa2Al", "space_group": "P2_1/m", "property": "optical response and colour of a metal", "method": {"name": "r²SCAN", "program": "dft", "known_error": "In our tests on 21 metals, its reflectance near 633 nm missed the measured one by 4 percentage points in the median, but by 19 to 28 in copper, TiN and AuAl₂, and in an earlier test by 38 in VN."}, "notes": ["The spectrum is that of independent particles, without local fields or spin–orbit coupling. The free electrons' damping isn't calculated, but taken as 0.1 eV. The transitions between bands are smeared by 0.1 eV, and their lifetimes, which would smooth peaks and dips, are left out.", "A reflectance is a flat surface's at normal incidence, and the colour is that of its mirror reflection in daylight. They and ε are means over polarisations. The film is free-standing and has that mean ε, and the sunlight is AM1.5G. The sphere is far smaller than the wavelength, and a value for a range is a mean over photon energy.", "r²SCAN puts the filled d bands of Cu too high, so any transitions from them begin too low, in a true metal by some tenths of an eV.", "The lowest plasmon is taken as the first energy at which ε₁ rises through zero with an ε₂ under 2, or under 5 if that zero is sharp. The strongest peak of energy loss can lie far higher. Over 8 eV ε₁ often grazes zero, so the plasmon can be many eV wide, and another zero could have counted. Its energy hasn't been tested against measurement."], "structure": {"cell": {"a": 3.837, "b": 7.77, "c": 4.608, "beta": 114.31}, "sites": [["Cu", "2e", 0.2029, 0.25, 0.4072], ["Ga", "4f", 0.3551, 0.5385, 0.7122], ["Al", "2e", 0.9078, 0.25, 0.8214]], "relaxed_in": "r²SCAN", "starting_structure": "a calculated one from the Alexandria database"}, "values": {"unscreened_plasma_energy_of_free_electrons_eV": 8.09, "least_unscreened_plasma_energy_over_polarisations_eV": 5.85, "polarisation_of_plasmon_and_onset": "in the direction in which the crystal conducts best", "lowest_plasmon_eV": 14.83, "interband_onset_eV": null, "reflectance_percent": {"450 nm": 77, "550 nm": 75, "633 nm": 74, "650 nm": 73}, "permittivity_at_633_nm": {"ε1": -19, "ε2": 48}, "interband_ε2": {"0.5 eV": 37, "0.75 eV": 34, "1 eV": 28, "1.25 eV": 36, "1.5 eV": 45, "2 eV": 46, "3 eV": 16, "5 eV": 4.6}, "plasmonic_quality_−ε1/ε2_at_633_nm": 0.39, "colour_CIELAB": {"L*": 89, "a*": 0, "b*": -1, "C*": 1}, "sunlight_absorbed_by_an_opaque_piece_percent": 24, "daylight_through_a_10_nm_film_percent": 8, "width_of_hyperbolic_range_eV": 0.0, "absorption_of_a_small_sphere_in_water_um2_per_um3": {"400 to 700 nm": 6.6, "700 to 1350 nm": 2.6}, "mean_interband_ε2_from_800_to_2500_nm": 35}, "ground_state": {"method": "r²SCAN", "program": "dft", "energy_above_hull_meV_per_atom": 127, "magnetic_order": "none"}, "notes_on_the_results": {"notes": ["The free electrons' plasma energy is 8.09 eV (9.3 along b, 8.7 along a and 5.8 perpendicular to the ab plane). The plasmon is given for light polarised in the direction in which the crystal conducts best. With the transitions between bands, the lowest plasmon lies at 14.83 eV, where that polarisation's ε₁ rises through zero and ε₂, with the free electrons' part, is 0.30.", "Up to 8 eV, the mean ε₂ of the transitions between bands has a local peak of 50 at 1.8 eV. For light polarised in the direction in which the crystal conducts best, the ε₂ of the transitions between bands is already over 1 at 0.3 eV, the lowest energy that is looked at, so no onset is given. A clear window, in which it stays under 1 just above the plasmon, is looked for only where the plasmon lies under 5 eV.", "At 633 nm, depending on the polarisation, the reflectance runs from 73 to 75%, a contrast of 2 points.", "The absorption of a small sphere of it in water has no strong, clear peak between 0.5 and 5 eV, but rises to 68 μm² per μm³ by 5 eV. The sphere's plasmon needs ε₁ near −3.5 and a small ε₂.", "From 0.80 eV to 1.81 eV, ε₁ is negative for one polarisation and positive for another. But to count as hyperbolic it has to be larger in size than ε₂ in both, and no such range is 0.05 eV wide. Within that stretch it comes nearest at 1.20 eV, where ε is −36 + 32i along b and 24 + 51i perpendicular to the ab plane.", "The remaining notes are on the crystal's structure and ground state.", "The crystal's structure is within 0.1 Å of space group Cmcm."]}, "run_times": {"this_property": ["r²SCAN single point with independent-particle optics (8 atoms, 510 k-points, 255-point k-mesh for the optics, 89 bands, k·p interpolation between the k-points): 3.0 min on 4 vCPUs (Intel Xeon)."]}}